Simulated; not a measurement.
{"formula": "Sc3SbO7", "space_group": "C222_1", "property": "Raman spectrum", "method": {"name": "harmonic modes at Γ, from force constants, Born charges and Raman tensors by perturbation theory in r²SCAN, with Placzek's formula for a powder's areas at 532 nm and 300 K, off resonance", "program": "The DFT code, with our own scripts for the modes, their symmetries and their areas", "known_error": "In our tests on 40 insulators, half of 110 measured Raman lines were met within 1.4%, and nine in ten within 7%; none of those crystals had an imaginary mode at Γ."}, "notes": ["Strongest means of largest area. Widths aren't calculated, and a narrow line may stand taller.", "A mode whose frequency is imaginary or zero has no Raman strength.", "Only a few kinds of bond are examined in naming a mode's motion, so it may also stretch others.", "Polar modes are given at their transverse frequencies, with only the Raman area that is scattered within about 15 cm⁻¹ of those. Their longitudinal and oblique waves scatter at other frequencies, and are left out of the lines, the total and the shares.", "A negative frequency is an imaginary one.", "Stability away from Γ wasn't calculated.", "The values leave out spin–orbit coupling.", "The remaining notes are on the crystal's structure and ground state.", "The gap in r²SCAN is typically 20 to 30% too narrow, by our tests."], "caution": "Some of these results are doubtful; see the notes after them.", "structure": {"cell": {"a": 7.142, "b": 9.998, "c": 7.087}, "sites": [["Sc", "4a", 0.0268, 0, 0], ["Sc", "8c", 0.2326, 0.2635, 0.7546], ["Sb", "4a", 0.5009, 0, 0], ["O", "4b", 0, 0.1282, 0.25], ["O", "4b", 0, 0.5812, 0.25], ["O", "4b", 0, 0.857, 0.25], ["O", "8c", 0.1942, 0.3681, 0.0399], ["O", "8c", 0.2096, 0.3755, 0.4679]], "relaxed_in": "r²SCAN", "starting_structure": "a calculated one from the Alexandria database"}, "values": {"lines_allowed_by_symmetry": 63, "strongest_line_cm-1": null, "strongest_line_percent_of_area": null, "strongest_line_efficiency_1e-9_per_cm_per_sr": null, "total_efficiency_1e-9_per_cm_per_sr": null, "lines": [{"frequency_cm-1": -89, "symmetry": "B1", "area_percent_of_strongest": null, "kinetic_energy_and_motion": "Sc 80%, O 17%; stretches Sc–O"}, {"frequency_cm-1": 111, "symmetry": "B2", "area_percent_of_strongest": null, "kinetic_energy_and_motion": "Sc 54%, O 37%"}, {"frequency_cm-1": 114, "symmetry": "B1", "area_percent_of_strongest": null, "kinetic_energy_and_motion": "O 80%"}, {"frequency_cm-1": 128, "symmetry": "A", "area_percent_of_strongest": null, "kinetic_energy_and_motion": "Sc 84%"}, {"frequency_cm-1": 132, "symmetry": "B3", "area_percent_of_strongest": null, "kinetic_energy_and_motion": "Sc 83%"}, {"frequency_cm-1": 148, "symmetry": "A", "area_percent_of_strongest": null, "kinetic_energy_and_motion": "Sb 43%, O 32%, Sc 25%"}, {"frequency_cm-1": 159, "symmetry": "B1", "area_percent_of_strongest": null, "kinetic_energy_and_motion": "Sc 70%, O 18%"}, {"frequency_cm-1": 163, "symmetry": "B2", "area_percent_of_strongest": null, "kinetic_energy_and_motion": "O 61%, Sc 25%"}, {"frequency_cm-1": 173, "symmetry": "B1", "area_percent_of_strongest": null, "kinetic_energy_and_motion": "Sc 37%, Sb 34%, O 29%"}, {"frequency_cm-1": 188, "symmetry": "B3", "area_percent_of_strongest": null, "kinetic_energy_and_motion": "Sc 69%, Sb 22%"}, {"frequency_cm-1": 191, "symmetry": "B1", "area_percent_of_strongest": null, "kinetic_energy_and_motion": "Sc 68%, O 20%"}, {"frequency_cm-1": 194, "symmetry": "B1", "area_percent_of_strongest": null, "kinetic_energy_and_motion": "Sb 41%, Sc 38%, O 21%"}, {"frequency_cm-1": 199, "symmetry": "A", "area_percent_of_strongest": null, "kinetic_energy_and_motion": "Sc 67%, Sb 19%"}, {"frequency_cm-1": 225, "symmetry": "B2", "area_percent_of_strongest": null, "kinetic_energy_and_motion": "O 57%, Sc 29%; stretches Sc–O"}, {"frequency_cm-1": 225, "symmetry": "A", "area_percent_of_strongest": null, "kinetic_energy_and_motion": "Sc 54%, O 46%"}, {"frequency_cm-1": 231, "symmetry": "B1", "area_percent_of_strongest": null, "kinetic_energy_and_motion": "O 78%, Sc 18%"}, {"frequency_cm-1": 235, "symmetry": "B3", "area_percent_of_strongest": null, "kinetic_energy_and_motion": "O 73%, Sc 27%; stretches Sc–O"}, {"frequency_cm-1": 247, "symmetry": "B1", "area_percent_of_strongest": null, "kinetic_energy_and_motion": "Sc 71%, O 26%"}, {"frequency_cm-1": 255, "symmetry": "B2", "area_percent_of_strongest": null, "kinetic_energy_and_motion": "O 50%, Sc 49%; stretches Sc–O"}, {"frequency_cm-1": 257, "symmetry": "B3", "area_percent_of_strongest": null, "kinetic_energy_and_motion": "O 61%, Sc 39%"}, {"frequency_cm-1": 266, "symmetry": "B2", "area_percent_of_strongest": null, "kinetic_energy_and_motion": "O 46%, Sc 35%, Sb 19%; stretches Sc–O"}, {"frequency_cm-1": 269, "symmetry": "B1", "area_percent_of_strongest": null, "kinetic_energy_and_motion": "O 63%, Sc 30%"}, {"frequency_cm-1": 271, "symmetry": "B2", "area_percent_of_strongest": null, "kinetic_energy_and_motion": "Sc 42%, O 31%, Sb 27%"}, {"frequency_cm-1": 281, "symmetry": "B1", "area_percent_of_strongest": null, "kinetic_energy_and_motion": "O 71%, Sc 29%; stretches Sc–O"}, {"frequency_cm-1": 295, "symmetry": "B2", "area_percent_of_strongest": null, "kinetic_energy_and_motion": "Sc 38%, O 36%, Sb 26%; stretches Sc–O"}, {"frequency_cm-1": 299, "symmetry": "B3", "area_percent_of_strongest": null, "kinetic_energy_and_motion": "O 71%, Sc 27%; stretches Sc–O"}, {"frequency_cm-1": 308, "symmetry": "A", "area_percent_of_strongest": null, "kinetic_energy_and_motion": "Sc 52%, O 48%; stretches Sc–O"}, {"frequency_cm-1": 316, "symmetry": "A", "area_percent_of_strongest": null, "kinetic_energy_and_motion": "O 86%; stretches Sc–O"}, {"frequency_cm-1": 319, "symmetry": "B3", "area_percent_of_strongest": null, "kinetic_energy_and_motion": "O 61%, Sc 38%"}, {"frequency_cm-1": 332, "symmetry": "A", "area_percent_of_strongest": null, "kinetic_energy_and_motion": "Sc 61%, O 39%; stretches Sc–O"}, {"frequency_cm-1": 337, "symmetry": "B3", "area_percent_of_strongest": null, "kinetic_energy_and_motion": "O 76%, Sc 19%; stretches Sc–O"}, {"frequency_cm-1": 347, "symmetry": "B3", "area_percent_of_strongest": null, "kinetic_energy_and_motion": "O 79%; stretches Sc–O"}, {"frequency_cm-1": 353, "symmetry": "A", "area_percent_of_strongest": null, "kinetic_energy_and_motion": "O 81%, Sc 18%"}, {"frequency_cm-1": 355, "symmetry": "B1", "area_percent_of_strongest": null, "kinetic_energy_and_motion": "O 75%, Sb 23%"}, {"frequency_cm-1": 368, "symmetry": "B1", "area_percent_of_strongest": null, "kinetic_energy_and_motion": "O 96%; stretches Sc–O"}, {"frequency_cm-1": 369, "symmetry": "B3", "area_percent_of_strongest": null, "kinetic_energy_and_motion": "O 93%; stretches Sc–O"}, {"frequency_cm-1": 373, "symmetry": "B2", "area_percent_of_strongest": null, "kinetic_energy_and_motion": "Sc 63%, O 23%; stretches Sc–O"}, {"frequency_cm-1": 380, "symmetry": "A", "area_percent_of_strongest": null, "kinetic_energy_and_motion": "O 66%, Sc 17%, Sb 16%"}, {"frequency_cm-1": 382, "symmetry": "B2", "area_percent_of_strongest": null, "kinetic_energy_and_motion": "Sc 58%, O 42%"}, {"frequency_cm-1": 394, "symmetry": "B1", "area_percent_of_strongest": null, "kinetic_energy_and_motion": "O 93%; stretches Sc–O"}, {"frequency_cm-1": 396, "symmetry": "B3", "area_percent_of_strongest": null, "kinetic_energy_and_motion": "O 89%"}, {"frequency_cm-1": 403, "symmetry": "B2", "area_percent_of_strongest": null, "kinetic_energy_and_motion": "O 70%, Sc 30%"}, {"frequency_cm-1": 419, "symmetry": "A", "area_percent_of_strongest": null, "kinetic_energy_and_motion": "O 85%"}, {"frequency_cm-1": 470, "symmetry": "B2", "area_percent_of_strongest": null, "kinetic_energy_and_motion": "O 71%, Sc 16%"}, {"frequency_cm-1": 483, "symmetry": "B3", "area_percent_of_strongest": null, "kinetic_energy_and_motion": "O 73%, Sc 20%"}, {"frequency_cm-1": 486, "symmetry": "A", "area_percent_of_strongest": null, "kinetic_energy_and_motion": "O 98%; stretches Sc–O"}, {"frequency_cm-1": 490, "symmetry": "B1", "area_percent_of_strongest": null, "kinetic_energy_and_motion": "O 99%; stretches Sc–O"}, {"frequency_cm-1": 495, "symmetry": "B2", "area_percent_of_strongest": null, "kinetic_energy_and_motion": "O 86%"}, {"frequency_cm-1": 517, "symmetry": "B3", "area_percent_of_strongest": null, "kinetic_energy_and_motion": "O 80%"}, {"frequency_cm-1": 520, "symmetry": "B1", "area_percent_of_strongest": null, "kinetic_energy_and_motion": "O 98%; stretches Sc–O"}, {"frequency_cm-1": 545, "symmetry": "B2", "area_percent_of_strongest": null, "kinetic_energy_and_motion": "O 68%, Sb 22%"}, {"frequency_cm-1": 554, "symmetry": "B3", "area_percent_of_strongest": null, "kinetic_energy_and_motion": "O 95%; stretches Sc–O"}, {"frequency_cm-1": 555, "symmetry": "A", "area_percent_of_strongest": null, "kinetic_energy_and_motion": "O 99%; stretches Sc–O"}, {"frequency_cm-1": 647, "symmetry": "B1", "area_percent_of_strongest": null, "kinetic_energy_and_motion": "O 91%; stretches Sb–O"}, {"frequency_cm-1": 665, "symmetry": "B2", "area_percent_of_strongest": null, "kinetic_energy_and_motion": "O 98%; stretches Sb–O and Sc–O"}, {"frequency_cm-1": 704, "symmetry": "B3", "area_percent_of_strongest": null, "kinetic_energy_and_motion": "O 100%; stretches Sb–O"}, {"frequency_cm-1": 706, "symmetry": "A", "area_percent_of_strongest": null, "kinetic_energy_and_motion": "O 93%; stretches Sb–O"}, {"frequency_cm-1": 720, "symmetry": "B2", "area_percent_of_strongest": null, "kinetic_energy_and_motion": "O 94%; stretches Sb–O and Sc–O"}, {"frequency_cm-1": 742, "symmetry": "B3", "area_percent_of_strongest": null, "kinetic_energy_and_motion": "O 95%; stretches Sb–O and Sc–O"}, {"frequency_cm-1": 746, "symmetry": "B1", "area_percent_of_strongest": null, "kinetic_energy_and_motion": "O 99%; stretches Sb–O and Sc–O"}, {"frequency_cm-1": 788, "symmetry": "A", "area_percent_of_strongest": null, "kinetic_energy_and_motion": "O 100%; stretches Sb–O and Sc–O"}, {"frequency_cm-1": 842, "symmetry": "B1", "area_percent_of_strongest": null, "kinetic_energy_and_motion": "O 94%; stretches Sb–O"}, {"frequency_cm-1": 880, "symmetry": "B3", "area_percent_of_strongest": null, "kinetic_energy_and_motion": "O 98%; stretches Sb–O"}], "optical_modes_by_where_symmetry_allows_them": {"Raman": "14A", "Raman and infrared": "18B1 + 15B2 + 16B3"}, "mean_electronic_permittivity": 4.39}, "ground_state": {"method": "r²SCAN", "program": "dft", "energy_above_hull_meV_per_atom": 58, "magnetic_order": "none"}, "notes_on_the_results": {"notes": ["By the unsettled areas, the line of largest area above 50 cm⁻¹, at 128 cm⁻¹ and of symmetry A, has an efficiency of 121 × 10⁻⁹ per cm and steradian, and 17% of the area of all the transverse lines above 50 cm⁻¹. Together, they have 726 × 10⁻⁹ per cm and steradian.", "The line at 788 cm⁻¹ is 88% as strong as the strongest, so a small error could make them change places.", "No strongest line or area counts as a value, since the structure is unstable as calculated.", "In the vibration at 128 cm⁻¹, with the largest move of an atom taken as 0.1 Å, the first-order changes of length include −0.02 to +0.10 Å for Sc–O (2.05 to 2.33 Å long, and changing most at 2.27).", "For the three strongest lines by the unsettled areas, the sites with at least 15% of the kinetic energy are: Sc1 (70%) in the A line at 128 cm⁻¹; O4 (63%) and O5 (36%) in the A line at 788 cm⁻¹; O2 (55%) in the A line at 486 cm⁻¹. An element's sites are numbered in the structure's order.", "An imaginary frequency means that in r²SCAN the crystal would distort along that vibration. Moving the atoms along the vibration at 89i cm⁻¹ would lower the space group to P2_1."]}, "run_times": {"this_property": ["r²SCAN DFPT Γ-point phonons, permittivity and Born charges with their ground state (22 atoms, 48 k-points, further k-points of its own for the field's response): 3.4 min on 16 vCPUs (Intel Xeon).", "r²SCAN DFPT Raman tensors and χ⁽²⁾ with their ground state (22 atoms, 3×3×3 k-mesh, further k-points of its own for the field's response): 3.0 min on 16 vCPUs (Intel Xeon).", "Together these used 1.7 vCPU-hours."]}}